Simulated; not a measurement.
{"formula": "GaAlP2", "space_group": "R3m", "property": "point defect", "of": {"defect": "Mg on Ga's site"}, "method": {"name": "HSE06 supercell at one k-point, with the atoms held where r²SCAN left them after a search in PBEsol, and corrected for its size", "program": "VASP 6.6.1, with our DFT code for the band gap and the permittivities, and pydefect 0.10.1 for the correction", "known_error": "Only two deep acceptors' levels were checked, which were 0.06 and 0.13 eV deeper than measured."}, "notes": ["Charges from +1 to −1 were calculated, in a supercell of 48 atoms whose images lie 10.2 Å apart. There, at one mean-value k-point, away from Γ, VASP relaxed six defect structures with PBEsol, and then, with r²SCAN, the best at each charge that the defect held. A relaxation stops, often at its first step in the second functional, once it is predicted to gain under 4 meV more in the first or 8 meV in the second, and that gain is counted. One that runs out of steps may have up to 50 meV left. The size correction (after Kumagai and Oba) uses a static permittivity of 10.4 to 10.5 by axis.", "Only the nearest neighbours are listed, so longer bonds may be left out.", "A shallow level's depth isn't the hybrid's own, since the model takes its mass and permittivity from the study in r²SCAN.", "The remaining notes are on the crystal's structure and ground state.", "The gap in r²SCAN is typically 20 to 30% too narrow, by our tests."], "caution": "Some of these results are doubtful; see the notes after them.", "structure": {"cell": {"a": 3.866, "c": 18.936}, "sites": [["Ga", "3a", 0, 0, 0], ["Al", "3a", 0, 0, 0.4997], ["P", "3a", 0, 0, 0.125], ["P", "3a", 0, 0, 0.6249]], "relaxed_in": "r²SCAN", "starting_structure": "a guess, made by putting other elements into another crystal's structure, and relaxing or resizing it with learned potentials"}, "values": {"host_band_gap_eV": 2.26, "stable_charges": [0, -1], "transition_levels": [{"charges": "0/-1", "above_valence_band_eV": 0.07, "below_conduction_band_eV": 2.19, "kind": "shallow acceptor"}]}, "ground_state": {"method": "r²SCAN", "program": "our DFT code", "energy_above_hull_meV_per_atom": 3, "magnetic_order": "none"}, "notes_on_the_results": {"notes": ["VASP then ran HSE06 on two of the defect's structures and on the perfect cell, with the atoms held. Those are the states that were stable in r²SCAN or might become so, and the hybrid hasn't tested any other charge. The valence-band top is the perfect cell's highest level, moved by r²SCAN's step from its k-point to the true top, and the gap of 2.3 eV is HSE06's by our DFT code.", "As the Fermi level rises through the gap, the defect's charge goes from 0 to −1. (0/−1) is shallow: no deeper state of its hole was found, and a hydrogen-like model with a calculated band mass of 0.55 free-electron masses binds it by roughly 0.069 eV. No positive state was found to be stable in the gap.", "Counting from the valence-band top, the study from r²SCAN's energies, in the same gap, has (0/−1) shallow, about 0.069 eV from the valence-band top by a hydrogen-like model.", "At a charge of −1, it has 4 P at 2.46 Å, where Ga had 4 P at 2.37 Å.", "In HSE06 some of the charge is in a band at a charge of 0, so that state is left out.", "These further numbers aren't settled. A state at a charge of 0 isn't counted, since some of the charge is in a band. If it is counted, then by HSE06's own states, at 0 and −1, (0/−1) lies 0.28 eV above the valence-band top. The energy of so spread a hole depends on the cell. At its one k-point, the perfect crystal's highest filled level lies 0.10 eV below the valence-band top, and the hole gains up to 0.13 eV by exchange with itself."]}, "run_times": {"this_property": ["Our DFT code, r²SCAN single point (4 atoms, 108 k-points): 4 s on 4 vCPUs (AMD EPYC).", "Our DFT code, HSE06 single point with band energies (4 atoms, 108 k-points, bands at 1 k-point): 13 s on 16 vCPUs (AMD EPYC).", "Our DFT code, r²SCAN single point with band energies (4 atoms, 256 k-points, bands at 4 k-points): 3 s on 4 vCPUs (AMD EPYC).", "Our DFT code, r²SCAN DFPT Γ-point phonons, permittivity and Born charges with their ground state (4 atoms, 196 k-points, further k-points of its own for the field's response): 23 s on 4 vCPUs (AMD EPYC).", "pydefect, finite-size charge corrections, 6 runs: 2 to 3 s each on 4 vCPUs (AMD EPYC), summing to 14 s.", "Its runs, timed or not, include those on the perfect crystal, and the semilocal search for the defect's structures."]}}